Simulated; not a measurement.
{"series": "RhCl(CO)2* + H* → Rh(CO)2* + HCl* on RhAl(110)", "what_changes": "the layer that covers the face", "about": "These values are gathered from the members' own records, and the series may have further members that aren't given here. A pair of members is compared in the methods that have both. The methods disagree on it if two put it in opposite orders, each by more than any stated margin, and it's otherwise too close to tell if one is within that margin. Signs are counted likewise. A percentage is null where the mean size is within the margin. Agreement between methods doesn't show that they're right.", "quantities": [{"quantity": "the top above the reactants, in eV", "methods_and_checks": ["Plane-wave PAW DFT. rev-vdW-DF2 made the structures and vibrations, from starts that learned potentials proposed, and r²SCAN+rVV10, optB88-vdW and RPBE are single points on those structures. optB88-vdW is close kin to rev-vdW-DF2, so their agreement shows little. RPBE has no dispersion, so it binds large fragments too weakly, to the slab and to each other. A star marks what is adsorbed. Energies are electronic, with no zero-point energy unless they say so. PET-MAD ran with D3 dispersion. A covered cell keeps its whole layer, and no barrier to getting through that is counted. Against 15 barriers of small molecules on Ru, Rh, Ir and NiAl, derived from measurements (three are those of functionals that match molecular beams, one of them RPBE), the mean absolute error was 0.41 eV (46% of the mean size) in rev-vdW-DF2, 0.50 (55%) in r²SCAN+rVV10, 0.35 (39%) in optB88-vdW and 0.16 (18%) in RPBE. On average rev-vdW-DF2 put the 7 from the gas 0.56 eV (77%) too low, the 5 splittings on the surface 0.29 eV (31%) too low and the 3 recombinations 0.28 eV (22%) too high. In rev-vdW-DF2, 29 differences between them of over 0.2 eV (0.87 on average) were 58% off, and 86% had the right sign. So rev-vdW-DF2 missed our pass mark (0.2 eV and 25%, with differences under 50% off and 85% right in sign). RPBE met it. Trends between faces are barely tested. No measured case had a halogen, a precursor or a large ligand, or was on Mo or a silicide. That check is of clean faces. Among spectators only two values were checked, water's binding among O on Ru and CO's barrier to burning among O on Rh (with 0.44 of a layer, against the measured 0.5), and the mean absolute error was 0.18 eV (20% of the mean size) in rev-vdW-DF2, 0.33 (37%) in r²SCAN+rVV10, 0.18 (21%) in optB88-vdW and 0.27 (30%) in RPBE. These are too few for a pass."], "members": [{"member": "none", "note": "On the lowest proposed path DFT couldn't converge this step's saddle, so the barrier is only an estimate, which may be too high or too low.", "r²SCAN+rVV10": 1.88, "optB88-vdW": 1.63, "RPBE": 1.42}, {"member": "H*, 12 in the cell, or 11.9 a nm²", "note": "Its own record lists doubts.", "rev-vdW-DF2": 1.26, "r²SCAN+rVV10": 1.39, "optB88-vdW": 1.28, "RPBE": 1.23}]}]}